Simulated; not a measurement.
{"formula": "YbFe2Ge2", "space_group": "I4/mmm", "property": "surface energy and work function", "of": {"face": "(1 0 3)", "termination": "Fe, with Ge at 0.25 Å beneath it as cut"}, "method": {"name": "r²SCAN on a slab", "program": "dft", "known_error": "In our r²SCAN tests on four faces of Fe and Ni, work functions were 0.25 to 1.0 eV too low, and Fe's mean surface energy matched measurement; other magnets' are untested."}, "notes": ["The slab was started in the crystal's magnetic order, and no other was tried at the face.", "The surface stress is rough: in our test on one face of a metal, it went from 0.8 to 1.9 N/m with the mesh and the thickness.", "The moments are sizes, for each element's outermost atoms, however deep those lie. Each is within a sphere whose radius is about 0.4 of its atom's shortest bond, so a change in that bond at the face changes the value by that alone.", "The slab is bare and stoichiometric. A learned potential (PET-OMat) chose its cut and starting positions, from which r²SCAN relaxed it. A reconstruction may have been missed, and no other thickness was tried.", "The values leave out spin–orbit coupling.", "The remaining notes are on the crystal's structure and ground state.", "r²SCAN binds trivalent Yb too weakly, by about 0.6 eV for each Yb atom beyond its usual error, and divalent YbCl₂ by 0.4, in our tests against measurement. It also puts Yb's filled 4f levels too high, which narrows the gap of a compound of divalent Yb or closes it. r²SCAN puts the magnetic metals Cr, Fe and Co too low in energy beside many of their compounds, so one that has been made can seem unstable, most of all where that element is among its competing phases.", "r²SCAN can give a metal moments that are too large, or that the real one lacks, and can choose the wrong order."], "caution": "The crystal's structure or ground state is in some doubt; see the notes after the results.", "values": {"surface_energy_J_per_m2": 1.14, "work_function_eV": 4.12, "tensile_surface_stress_averaged_over_directions_N_per_m": 0.7, "outer_atoms_move_out_from_slab_middle_A": {"Fe": -0.47}, "moment_within_spheres_of_topmost_atoms_μB": {"Fe": 2.72}, "their_moment_within_spheres_in_the_crystal_μB": {"Fe": 2.75}}, "structure": {"cell": {"a": 3.894, "c": 10.922}, "sites": [["Yb", "2a", 0, 0, 0], ["Fe", "4d", 0, 0.5, 0.25], ["Ge", "4e", 0, 0, 0.3859]], "relaxed_in": "r²SCAN", "starting_structure": "a calculated one from the Materials Project", "slab": {"atoms": 20, "thickness_A": 10.6, "surface_cell": {"a": 3.89, "b": 8.23, "gamma": 103.7}}}, "ground_state": {"method": "r²SCAN", "program": "dft", "energy_above_hull_meV_per_atom": 2, "magnetic_order": "ferromagnetic"}, "notes_on_the_results": {"notes": ["The cut breaks 19.3 Yb–Fe (3.35 Å), 12.8 Yb–Ge (3.02 Å), 6.4 Fe–Fe (2.75 Å), 6.4 Fe–Ge (2.45 Å) and 3.2 Ge–Ge (2.49 Å) bonds per nm², for the two new faces together.", "The remaining notes are on the crystal's structure and ground state.", "Spin–orbit coupling takes the ground state's density of states at the Fermi level from 0.94 to 1.44 per eV per atom. So large a change may come from a sharp peak, and is then unreliable."]}, "run_times": {"this_property": ["The learned potential PET-OMat, first guess at the structure, which DFT may not use (5 atoms): 7 s on 4 vCPUs (AMD EPYC).", "The learned potential PET-OMat, screening and relaxations of candidate slabs, 3 runs (at most 96 atoms): from 20 s (1 face) to 3.0 min (12 faces) on 16 vCPUs, summing to 3.8 min.", "r²SCAN relaxation in a fixed cell, 5 runs (spin-polarised, cell with vacuum): from 23 s (10 atoms, 100 k-points, 5 steps) to 2.8 min (30 atoms, 40 k-points, 6 steps) on 16 vCPUs, summing to 7.1 min.", "r²SCAN single point, 7 runs (spin-polarised): from 34 s (20 atoms, 100 k-points, cell with vacuum) to 2.2 min (30 atoms, 70 k-points, cell with vacuum) on 16 vCPUs, summing to 8.8 min.", "r²SCAN single point, 3 runs (spin-polarised): from 72 s (10 atoms, 196 k-points, cell with vacuum) to 2.7 min (5 atoms, 2,450 k-points) on 4 vCPUs (AMD EPYC), summing to 5.3 min.", "Together these used 5.6 vCPU-hours.", "These runs were for 5 cuts of its faces together."]}}